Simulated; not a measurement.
{"formula": "Gd3CuGeS7", "space_group": "P6_3", "property": "magnetic ordering temperature, exchange couplings and magnons", "method": {"name": "r²SCAN fit to collinear orders' energies, with a classical Monte Carlo", "program": "The DFT code and UppASD 6.0.2", "known_error": "Our tests had too few crystals with such spins to give its error."}, "notes": ["These values belong to the calculated collinear order, which may well not be the real one, and another order would have others.", "The couplings are from the energies of collinear orders, with the relaxed crystal held. 22 runs were made, in cells of up to 48 atoms. The k-meshes have 12 to 36 points.", "The model leaves out anisotropy, which can hold a collinear order against a small gain.", "The Curie–Weiss temperature is much rougher than an ordering temperature, and can have the wrong sign where couplings compete.", "A coupling's neighbours are the number of such pairs that an atom of its first site has, on average.", "With the same couplings, quantum spins S would have mean-field and Curie–Weiss temperatures (S + 1)/S times as large as these classical ones.", "The model leaves out the spins' dipolar energy, which matters where they order at a few kelvin.", "The remaining notes are on the crystal's structure and ground state.", "The gap in r²SCAN is typically 20 to 30% too narrow, by our tests.", "r²SCAN can choose the wrong magnetic order, or give one to a crystal that really has none."], "caution": "Some of these results are doubtful; see the notes after them.", "values": {"curie_temperature_K": null, "mean_field_temperature_K": null, "curie_weiss_temperature_K": -5.2, "model_keeps_the_order": false, "magnon_bandwidth_meV": null, "mean_spins_with_what_they_induce_μB": {"Gd": 7.0}, "chief_couplings": [{"pair": "Gd–Gd", "distance_Å": 4.27, "neighbours": 2, "spins": "67% opposed", "J_meV": -0.14}, {"pair": "Gd–Gd", "distance_Å": 4.27, "neighbours": 2, "spins": "67% opposed", "J_meV": 0.02}, {"pair": "Gd–Gd", "distance_Å": 4.69, "neighbours": 2, "spins": "67% opposed", "J_meV": 0.22}, {"pair": "Gd–Gd", "distance_Å": 5.4, "neighbours": 2, "spins": "67% opposed", "J_meV": -0.6}, {"pair": "Gd–Gd", "distance_Å": 5.56, "neighbours": 2, "spins": "parallel", "J_meV": 0.01}, {"pair": "Gd–Gd", "distance_Å": 5.82, "neighbours": 2, "spins": "parallel", "J_meV": -0.16}, {"pair": "Gd–Gd", "distance_Å": 6.88, "neighbours": 2, "spins": "parallel", "J_meV": 0.01}, {"pair": "Gd–Gd", "distance_Å": 7.04, "neighbours": 2, "spins": "parallel", "J_meV": 0.04}, {"pair": "Gd–Gd", "distance_Å": 7.48, "neighbours": 2, "spins": "67% opposed", "J_meV": -0.02}, {"pair": "Gd–Gd", "distance_Å": 7.72, "neighbours": 4, "spins": "67% opposed", "J_meV": -0.01}, {"pair": "Gd–Gd", "distance_Å": 7.82, "neighbours": 2, "spins": "67% opposed", "J_meV": -0.01}, {"pair": "Gd–Gd", "distance_Å": 7.94, "neighbours": 2, "spins": "67% opposed", "J_meV": -0.01}, {"pair": "Gd–Gd", "distance_Å": 8.3, "neighbours": 2, "spins": "67% opposed", "J_meV": -0.03}]}, "structure": {"cell": {"a": 9.96, "c": 5.824}, "sites": [["Gd", "6c", 0.1315, 0.3573, 0], ["Cu", "2a", 0, 0, 0.0496], ["Ge", "2b", "1/3", "2/3", 0.417], ["S", "2b", "1/3", "2/3", 0.7921], ["S", "6c", 0.0961, 0.2555, 0.533], ["S", "6c", 0.1008, 0.58, 0.2601]], "relaxed_in": "r²SCAN", "starting_structure": "a calculated one from the Materials Project"}, "ground_state": {"method": "r²SCAN", "program": "dft", "energy_above_hull_meV_per_atom": 0, "magnetic_order": "ferrimagnetic", "kind_of_order_is_decided_in_this_method": false}, "notes_on_the_results": {"notes": ["They are fitted to E = −Σ J e·e over pairs of unit vectors, so a positive J favours parallel spins. There are 15 couplings, out to 8.3 Å, which take in those of longer bonds. Of the couplings, 1 is too small to tell from none, and taken as none. The fit has no separate term for 2 bonds within that reach, the shortest at 7.48 Å, so their couplings are either missing or taken in by others. The fit misses the energies by 0.00 meV per spin, where those energies span 1.5 meV per spin. One of the orders lies 0.51 meV per spin below the calculated order.", "All of one atom's couplings add up to: Gd +0.19 meV. In such a sum each counts as positive where it favours this order. In the model, parallel spins lie 0.76 meV per spin above this order, with the structure held.", "Cooled in UppASD, the model ends in a spiral or canted state, 0.66 meV per spin below this order. That gain is 87.5% of the cooled state's energy. In that state the Gd–Gd pairs at 5.40 Å that are parallel in this order have a mean cosine of −0.50, and the Gd–Gd pairs at 5.82 Å that are parallel in this order have a mean cosine of −1.00.", "In a classical Monte Carlo (UppASD) the cooled state orders at 2.6 K, against 5.9 K in mean field. Since that state isn't the collinear order that was calculated, neither of its temperatures is given as a value. In a ferrimagnet the Curie–Weiss temperature describes only the susceptibility far above the transition, and says little about the transition itself.", "The remaining notes are on the crystal's structure and ground state.", "The magnetic order is undecided, since the lowest states are too close to rank with confidence."]}, "run_times": {"this_property": ["r²SCAN single point, 21 runs (spin-polarised): from 13 s (24 atoms, 36 k-points) to 62 s (48 atoms, 12 k-points) on 16 vCPUs, summing to 10 min.", "r²SCAN single point (24 atoms, 36 k-points, spin-polarised): 2.0 min on 4 vCPUs (Intel Xeon).", "UppASD, classical Heisenberg Monte Carlo temperature scan with the model's ground state (6 spins and 84 couplings per cell, supercells of some thousands of spins): 58 s on 16 vCPUs (AMD EPYC).", "Together these used 3.2 vCPU-hours."]}}